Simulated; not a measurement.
{"material": "amorphous SiO₂/largely crystalline HfO₂ with an oxide layer of Be, at 10.9×10¹⁴ cations/cm²", "family": "thinner and thicker dipole layers between amorphous silica and largely crystalline hafnia", "design": {"dopant": "Be", "codopant": null, "share": 50, "cations": 12}, "added_cations_1e14_per_cm2": {"Be": 10.88}, "method": "Learned potentials made this structure. NEP89 quenched the two films, and PET-MAD relaxed them, and then, with every mass set to 25 u, melted the middle of the stack at 5000 K, held it at 3200 K for 4.5 ps, cooled it to 1400 K in 9 ps and then to 100 K, and relaxed it. r²SCAN at 500 eV (PAW, Γ point, dipole correction) then relaxed it for up to 12 steps, towards 0.12 eV/Å. Atoms tagged 0 stayed where the potentials put them, and those tagged 2 moved as one body. The undoped stacks' and crystalline oxides' values were calculated beforehand in the DFT code, with the same PAW files. A threshold shift is the vacuum step of a blank, which is the same stack with a layer of HfO₂, less this stack's. The blank's layer has as many cations as this one. What HSE06 adds to the blank is taken from a blank with eight. No cell was tested for whether bonds still join the silica to the hafnia.", "check_against_measurements": "At this dose the method failed its check. With La, Al and Y, mean shifts from the blank were 0.37 V off, where predicting no shift gives 0.29, though the three came out in the measured order. From the stack with no layer, which wasn't the check's zero, they were 0.20 V off. The measured values were interpolated or scaled from other doses, and the other elements and quantities are unchecked at this one. No measured shift was compared for Be.", "limits": "There is no silicon channel, gate metal or fixed charge, and the layer was put at the interface by hand. The potentials have no explicit long-range electrostatics. PET-MAD's energies favour large dipoles more than r²SCAN's do, so it probably exaggerates differences between layers. The slab's free faces can set its gap. The melt's height is fixed by an assumed volume for each oxide, which the added thickness mostly repeats.", "note": "This is one small glass. Its step scatters from glass to glass by 0.6 to 1.2 V, depending on the layer, so only the mean of many is a prediction. A state's shares are as the DFT code divides it among the atoms, and another division would give other shares.", "zero_of_the_shifts": "The blank only adds HfO₂ to HfO₂, which should shift nothing, yet its vacuum step lies 0.41 ± 0.05 V from that of the stack with no layer, for an unknown cause. So the zero of these shifts is unsure by about that much, and those from the blank were mostly more negative than the measured ones. This layer's mean shift is negative from the blank and positive from the stack with no layer, so the calculation doesn't show which way it moves a threshold.", "threshold_shift_of_all_cells_V": {"mean": -0.054, "standard_error": 0.084, "cells": 128, "mean_from_the_stack_with_no_layer": 0.356}, "r2SCAN": {"vacuum_step_hafnia_less_silica_eV": -2.804, "slab_gap_eV": 3.501, "highest_filled_state_shares": {"O": 0.94, "Si": 0.02, "Hf": 0.0, "Be": 0.04}, "lowest_empty_state_shares": {"O": 0.4, "Si": 0.0, "Hf": 0.6, "Be": 0.0}, "threshold_shift_V": 0.822, "largest_force_left_eV_per_angstrom": 0.062, "dopants": {"Be": {"effective_coordination_number": 2.92, "oxygen_bond_angstrom": 1.564, "share_of_its_oxygens_on_Si": 0.72, "share_of_its_oxygens_on_Hf": 0.38}}, "Si_O_Si_bridges": 38, "oxygens_on_one_Si": 20, "O_O_bonds": 0}, "structure_from_the_learned_potentials": {"cell_angstrom": [10.5, 10.5, 28.0], "elements": "O Si O O O O O O O O O O O Si Si Si O O Si Si O O O O Si Si O Si Si O Si O Si O O O O Si O Si Si O O O Si O O O O O Si O O O O O O O Si O Si O Si O O Si Si Si Si O O O Hf O O Hf Hf O O O O O O O O O O O O Hf O O O Hf O Hf O O O O O O Hf O Hf O O Hf Hf Hf O O Hf O O O Hf Hf O O O O Hf O Hf Hf O Hf O Hf O Hf O O Hf Hf O O O Hf O O O Hf O Be Be Be O Be O O O O Be Be Be O O Be O Be Be O Be Be O O", "tags": "011001110001000011001101111100011001001110000010100101100001111000110011111211222221112122211112112122211122112122221122112121221122211222111212111111111111111111111111", "positions_angstrom": [[9.02, 7.674, 6.22], [8.72, 8.384, 11.961], [5.185, 7.162, 12.853], [6.569, 7.898, 8.829], [5.704, 0.952, 7.871], [2.016, 8.952, 17.052], [7.432, 8.6, 12.833], [2.648, 1.895, 9.532], [7.184, 9.766, 6.282], [5.627, 4.313, 5.653], [6.888, 3.154, 7.538], [0.702, 0.728, 12.795], [9.786, 10.264, 6.179], [10.114, 6.482, 6.558], [3.222, 9.884, 6.5], [6.782, 3.162, 5.91], [9.792, 7.424, 12.701], [3.397, 6.954, 10.846], [4.653, 4.762, 6.919], [9.652, 3.538, 6.194], [5.722, 5.944, 10.549], [0.858, 6.831, 10.694], [3.261, 10.345, 8.052], [5.832, 2.724, 9.993], [4.597, 6.257, 11.656], [2.19, 6.321, 9.935], [1.501, 8.704, 12.631], [0.861, 7.303, 12.25], [9.175, 4.836, 8.816], [6.327, 1.685, 5.419], [5.993, 0.391, 6.347], [7.211, 10.181, 10.202], [5.498, 7.099, 14.454], [0.166, 2.249, 6.053], [3.303, 5.57, 6.495], [8.17, 4.972, 14.737], [5.41, 5.811, 7.885], [2.508, 6.942, 6.912], [5.254, 0.143, 14.558], [6.455, 2.534, 11.522], [7.696, 8.851, 9.47], [2.224, 7.022, 8.504], [3.272, 8.268, 6.419], [9.987, 6.098, 8.15], [8.67, 9.215, 6.71], [1.891, 0.118, 5.878], [8.466, 7.837, 10.486], [4.352, 3.371, 7.756], [5.383, 1.744, 12.461], [10.084, 5.055, 5.747], [0.534, 0.724, 6.582], [9.549, 4.167, 10.261], [1.067, 7.062, 6.2], [1.89, 10.057, 10.415], [8.015, 1.95, 11.314], [8.748, 9.251, 8.332], [8.274, 3.358, 5.338], [9.363, 3.619, 7.777], [5.638, 2.512, 8.344], [3.044, 1.238, 13.674], [4.662, 1.483, 13.921], [1.557, 6.049, 13.025], [7.966, 3.686, 13.838], [4.597, 10.316, 5.779], [0.81, 0.624, 8.211], [6.348, 6.304, 9.085], [1.562, 1.815, 13.645], [2.54, 4.813, 13.206], [2.168, 0.381, 9.101], [7.698, 5.417, 9.08], [0.593, 2.224, 14.912], [2.345, 4.725, 9.78], [0.367, 7.708, 17.406], [9.149, 3.79, 16.972], [1.976, 6.395, 16.798], [2.097, 0.825, 22.229], [2.139, 10.387, 18.508], [9.214, 6.402, 16.801], [3.846, 7.224, 22.661], [3.846, 10.031, 22.602], [7.345, 10.033, 22.609], [7.348, 1.974, 22.66], [3.847, 4.782, 22.607], [0.318, 0.973, 18.56], [7.408, 3.706, 18.967], [3.805, 3.696, 18.959], [9.087, 4.828, 20.653], [7.303, 8.954, 18.836], [9.096, 7.549, 20.846], [9.096, 0.827, 22.232], [5.595, 10.076, 20.648], [7.737, 2.393, 14.889], [6.838, 8.021, 15.131], [5.62, 10.454, 18.552], [0.355, 6.249, 18.814], [2.097, 6.076, 22.234], [5.626, 3.898, 17.097], [3.751, 6.232, 18.709], [9.086, 10.077, 20.647], [0.332, 8.959, 19.009], [7.344, 4.784, 22.615], [5.596, 4.828, 20.652], [5.598, 0.826, 22.233], [2.103, 3.836, 16.941], [5.615, 5.223, 18.567], [3.806, 8.951, 18.977], [3.846, 1.972, 22.659], [0.347, 3.412, 21.134], [0.434, 2.423, 17.097], [2.089, 5.074, 18.572], [2.094, 4.824, 20.651], [9.047, 1.22, 16.721], [3.848, 8.662, 21.131], [2.097, 2.297, 20.842], [5.597, 7.549, 20.848], [2.094, 10.072, 20.646], [3.786, 7.743, 17.265], [9.15, 5.046, 18.567], [0.344, 10.031, 22.599], [0.348, 7.224, 22.659], [2.221, 1.324, 16.965], [0.382, 3.654, 18.918], [0.347, 8.661, 21.129], [9.424, 3.45, 13.027], [7.347, 3.417, 21.136], [9.093, 10.35, 18.469], [7.348, 7.225, 22.662], [3.847, 3.413, 21.133], [0.323, 4.808, 15.172], [7.328, 2.565, 17.236], [0.348, 1.972, 22.658], [9.095, 6.078, 22.237], [5.599, 2.299, 20.848], [7.487, 6.223, 18.701], [7.46, 7.647, 17.203], [5.598, 6.077, 22.237], [9.097, 2.301, 20.845], [0.346, 4.782, 22.605], [9.184, 8.916, 17.017], [3.935, 2.479, 17.283], [5.65, 1.403, 17.06], [2.097, 7.546, 20.844], [3.872, 1.019, 18.791], [7.346, 8.666, 21.134], [9.298, 9.973, 11.769], [2.602, 3.325, 9.471], [4.574, 4.384, 14.887], [8.609, 1.101, 15.193], [5.617, 6.78, 17.236], [7.669, 9.127, 14.191], [4.298, 8.009, 15.168], [7.442, 1.034, 18.693], [1.606, 3.416, 13.037], [3.898, 4.876, 12.316], [8.205, 0.406, 11.037], [5.023, 9.439, 15.419], [9.795, 0.043, 13.124], [5.497, 5.563, 14.843], [5.275, 9.322, 16.954], [1.785, 5.042, 15.794], [3.008, 4.824, 14.761], [0.167, 3.722, 14.05], [1.483, 9.976, 11.836], [4.618, 2.79, 14.939], [9.352, 5.134, 15.704], [9.118, 3.318, 11.412], [6.9, 3.771, 12.56], [8.783, 10.347, 14.324]]}, "structure_after_r2SCAN": {"cell_angstrom": [10.5, 10.5, 28.0], "elements": "O Si O O O O O O O O O O O Si Si Si O O Si Si O O O O Si Si O Si Si O Si O Si O O O O Si O Si Si O O O Si O O O O O Si O O O O O O O Si O Si O Si O O Si Si Si Si O O O Hf O O Hf Hf O O O O O O O O O O O O Hf O O O Hf O Hf O O O O O O Hf O Hf O O Hf Hf Hf O O Hf O O O Hf Hf O O O O Hf O Hf Hf O Hf O Hf O Hf O O Hf Hf O O O Hf O O O Hf O Be Be Be O Be O O O O Be Be Be O O Be O Be Be O Be Be O O", "tags": "011001110001000011001101111100011001001110000010100101100001111000110011111211222221112122211112112122211122112122221122112121221122211222111212111111111111111111111111", "positions_angstrom": [[9.02, 7.674, 6.22], [8.758, 8.382, 11.903], [5.221, 7.184, 12.774], [6.569, 7.898, 8.829], [5.704, 0.952, 7.871], [2.148, 8.956, 16.932], [7.458, 8.64, 12.748], [2.637, 1.892, 9.562], [7.184, 9.766, 6.282], [5.627, 4.313, 5.653], [6.888, 3.154, 7.538], [0.761, 0.711, 12.72], [9.786, 10.264, 6.179], [10.114, 6.482, 6.558], [3.222, 9.884, 6.5], [6.782, 3.162, 5.91], [9.81, 7.442, 12.703], [3.382, 6.951, 10.836], [4.653, 4.762, 6.919], [9.652, 3.538, 6.194], [5.729, 5.919, 10.53], [0.842, 6.855, 10.675], [3.261, 10.345, 8.052], [5.855, 2.742, 9.978], [4.604, 6.264, 11.605], [2.172, 6.323, 9.924], [1.533, 8.686, 12.642], [0.874, 7.302, 12.229], [9.175, 4.836, 8.816], [6.327, 1.685, 5.419], [5.993, 0.391, 6.347], [7.219, 10.163, 10.205], [5.584, 7.092, 14.352], [0.166, 2.249, 6.053], [3.303, 5.57, 6.495], [8.254, 4.982, 14.641], [5.41, 5.811, 7.885], [2.508, 6.942, 6.912], [5.316, 0.135, 14.477], [6.522, 2.533, 11.462], [7.698, 8.841, 9.458], [2.224, 7.022, 8.504], [3.272, 8.268, 6.419], [9.987, 6.098, 8.15], [8.67, 9.215, 6.71], [1.891, 0.118, 5.878], [8.494, 7.812, 10.448], [4.352, 3.371, 7.756], [5.472, 1.714, 12.393], [10.084, 5.055, 5.747], [0.534, 0.724, 6.582], [9.586, 4.178, 10.251], [1.067, 7.062, 6.2], [1.914, 10.017, 10.394], [8.076, 1.939, 11.252], [8.748, 9.251, 8.332], [8.274, 3.358, 5.338], [9.363, 3.619, 7.777], [5.638, 2.512, 8.344], [3.116, 1.234, 13.568], [4.731, 1.466, 13.827], [1.578, 6.027, 12.965], [8.037, 3.69, 13.757], [4.597, 10.316, 5.779], [0.81, 0.624, 8.211], [6.348, 6.304, 9.085], [1.633, 1.802, 13.536], [2.576, 4.802, 13.103], [2.168, 0.381, 9.101], [7.698, 5.417, 9.08], [0.678, 2.211, 14.813], [2.316, 4.724, 9.802], [0.485, 7.722, 17.251], [9.263, 3.794, 16.854], [2.086, 6.392, 16.66], [2.226, 0.86, 22.087], [2.258, 10.402, 18.364], [9.328, 6.408, 16.664], [3.975, 7.259, 22.518], [3.975, 10.066, 22.459], [7.474, 10.068, 22.467], [7.477, 2.009, 22.517], [3.976, 4.817, 22.464], [0.438, 0.992, 18.429], [7.526, 3.738, 18.838], [3.93, 3.719, 18.823], [9.216, 4.863, 20.511], [7.43, 8.979, 18.715], [9.224, 7.585, 20.703], [9.225, 0.863, 22.089], [5.724, 10.111, 20.505], [7.817, 2.403, 14.818], [6.927, 8.009, 15.023], [5.746, 10.476, 18.416], [0.475, 6.282, 18.678], [2.226, 6.111, 22.091], [5.749, 3.903, 16.968], [3.865, 6.249, 18.581], [9.214, 10.112, 20.505], [0.454, 8.98, 18.863], [7.473, 4.819, 22.472], [5.724, 4.863, 20.51], [5.727, 0.862, 22.09], [2.216, 3.838, 16.817], [5.736, 5.23, 18.425], [3.94, 8.976, 18.848], [3.975, 2.007, 22.517], [0.476, 3.448, 20.991], [0.55, 2.433, 16.974], [2.205, 5.092, 18.43], [2.223, 4.859, 20.508], [9.162, 1.219, 16.604], [3.977, 8.697, 20.988], [2.226, 2.332, 20.699], [5.726, 7.584, 20.705], [2.223, 10.108, 20.504], [3.907, 7.749, 17.151], [9.271, 5.07, 18.426], [0.473, 10.067, 22.456], [0.476, 7.259, 22.517], [2.338, 1.328, 16.833], [0.505, 3.683, 18.789], [0.476, 8.696, 20.987], [9.491, 3.412, 12.965], [7.476, 3.452, 20.994], [9.215, 10.364, 18.326], [7.477, 7.261, 22.519], [3.976, 3.448, 20.991], [0.415, 4.781, 15.076], [7.439, 2.576, 17.118], [0.477, 2.008, 22.516], [9.224, 6.113, 22.094], [5.728, 2.335, 20.705], [7.611, 6.249, 18.572], [7.566, 7.663, 17.083], [5.726, 6.112, 22.095], [9.226, 2.336, 20.703], [0.474, 4.817, 22.462], [9.292, 8.927, 16.882], [4.054, 2.484, 17.152], [5.773, 1.41, 16.935], [2.225, 7.582, 20.701], [3.992, 1.036, 18.653], [7.475, 8.702, 20.991], [9.364, 9.961, 11.69], [2.585, 3.325, 9.484], [4.645, 4.378, 14.721], [8.704, 1.117, 15.095], [5.735, 6.772, 17.11], [7.729, 9.15, 14.098], [4.391, 8.006, 15.078], [7.57, 1.057, 18.574], [1.665, 3.396, 12.93], [3.949, 4.861, 12.248], [8.256, 0.394, 10.971], [5.128, 9.424, 15.317], [9.852, 0.041, 13.032], [5.575, 5.553, 14.729], [5.431, 9.31, 16.841], [1.878, 5.037, 15.678], [3.081, 4.802, 14.645], [0.239, 3.699, 13.958], [1.524, 9.94, 11.808], [4.701, 2.784, 14.829], [9.454, 5.143, 15.582], [9.175, 3.279, 11.354], [6.958, 3.767, 12.504], [8.838, 10.363, 14.231]]}, "run_times": ["melt and quench of 2 cells with the learned potential PET-MAD, 64 runs (168 atoms): 2,757 to 4,748 s each on 4 vCPUs (AMD EPYC, Intel Xeon).", "r²SCAN relaxation, 128 runs (168 atoms): 110 to 756 s each on 16 vCPUs (AMD EPYC, Intel Xeon).", "HSE06 single point, 4 runs (168 atoms): 396 to 638 s each on 16 vCPUs (AMD EPYC, Intel Xeon)."]}